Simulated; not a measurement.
{"series": "Loss of NEtMe from In(NEtMe)Z2 as a radical, in the gas", "what_changes": "the ligand Z, which stays", "about": "These values are gathered from the members' own records, and the series may have further members that aren't given here. A pair of members is compared in the methods that have both. The methods disagree on it if two put it in opposite orders, each by more than any stated margin, and it's otherwise too close to tell if one is within that margin. Signs are counted likewise. A percentage is null where the mean size is within the margin. Agreement between methods doesn't show that they're right.", "quantities": [{"quantity": "the reaction's enthalpy at 298 K, in kJ/mol", "methods_and_checks": ["Single points, in Gaussian bases, on PBE0-D3(BJ) structures, with shared vibrational and spin–orbit terms. CCSD(T) is in a triple-zeta basis, with MP2's correction to quadruple zeta. A member may never have been made. The check that follows covers only the members that are marked as within it. On 36 measured main-group bond enthalpies (nearly all to H, halogens or alkyls, and none of them to Ga or In), ωB97M-V is off by a mean of 10 kJ/mol (3.1%), and passes the marks that were set beforehand."], "members": [{"member": "InH2(NEtMe) (Z = H)", "ωB97M-V": 264.7, "PBE0-D3(BJ)": 251.2, "r²SCAN-D4": 241.8, "ωB97M(2)": 274.4, "CCSD(T)": 273.8}, {"member": "InMe2(NEtMe) (Z = Me)", "ωB97M-V": 262.1, "PBE0-D3(BJ)": 246.7, "r²SCAN-D4": 235.4, "ωB97M(2)": 270.7, "CCSD(T)": 270.9}, {"member": "InCl2(NEtMe) (Z = Cl)", "ωB97M-V": 233.4, "PBE0-D3(BJ)": 216.2, "r²SCAN-D4": 204.9, "ωB97M(2)": 242.4, "CCSD(T)": 240.5}, {"member": "In(NEtMe)3 (Z = NEtMe, ethylmethylamido)", "ωB97M-V": 234.5, "PBE0-D3(BJ)": 208.7, "r²SCAN-D4": 184.5, "ωB97M(2)": 238.7, "CCSD(T)": 235.9}], "agreement": {"margin": 4.0, "all methods": {"on_each_member's_sign": {"agree": 4, "disagree": 0}, "on_each_pair's_order": {"agree": 4, "disagree": 0, "too_close_to_tell": 2}}, "PBE0-D3(BJ) against ωB97M-V": {"on_each_member's_sign": {"agree": 4, "disagree": 0}, "on_each_pair's_order": {"agree": 4, "disagree": 0, "too_close_to_tell": 2}, "mean_difference": -18.0, "mean_absolute_difference_as_percent_of_the_mean_size": 7.2, "mean_absolute_difference_in_changes_between_members_as_percent_of_their_mean_size": 31.9}, "r²SCAN-D4 against ωB97M-V": {"on_each_member's_sign": {"agree": 4, "disagree": 0}, "on_each_pair's_order": {"agree": 4, "disagree": 0, "too_close_to_tell": 2}, "mean_difference": -32.0, "mean_absolute_difference_as_percent_of_the_mean_size": 12.9, "mean_absolute_difference_in_changes_between_members_as_percent_of_their_mean_size": 68.4}, "ωB97M(2) against ωB97M-V": {"on_each_member's_sign": {"agree": 4, "disagree": 0}, "on_each_pair's_order": {"agree": 4, "disagree": 0, "too_close_to_tell": 2}, "mean_difference": 7.87, "mean_absolute_difference_as_percent_of_the_mean_size": 3.2, "mean_absolute_difference_in_changes_between_members_as_percent_of_their_mean_size": 13.9}, "CCSD(T) against ωB97M-V": {"on_each_member's_sign": {"agree": 4, "disagree": 0}, "on_each_pair's_order": {"agree": 4, "disagree": 0, "too_close_to_tell": 2}, "mean_difference": 6.6, "mean_absolute_difference_as_percent_of_the_mean_size": 2.7, "mean_absolute_difference_in_changes_between_members_as_percent_of_their_mean_size": 20.4}}}, {"quantity": "the length of the bond that breaks, in Å", "methods_and_checks": ["Relaxed in PBE0-D3(BJ), in the DFT code. On 33 measured gas-phase bond lengths, PBE0-D3(BJ) is off by a mean of 0.009 Å (0.5%), and passes the marks that were set beforehand."], "members": [{"member": "InH2(NEtMe) (Z = H)", "PBE0-D3(BJ)": 2.025}, {"member": "InMe2(NEtMe) (Z = Me)", "PBE0-D3(BJ)": 2.036}, {"member": "InCl2(NEtMe) (Z = Cl)", "PBE0-D3(BJ)": 1.989}, {"member": "In(NEtMe)3 (Z = NEtMe, ethylmethylamido)", "PBE0-D3(BJ)": 2.035}]}]}